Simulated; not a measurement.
{"material": "amorphous SiO₂/largely crystalline HfO₂ with an oxide layer of 75% Zr and 25% Sn", "family": "dipole layers between amorphous silica and largely crystalline hafnia", "design": {"dopant": "Zr", "codopant": "Sn", "share": 25}, "added_cations_1e14_per_cm2": {"Sn": 1.81, "Zr": 5.44}, "method": "Learned potentials made this structure. NEP89 quenched the two films, and PET-MAD relaxed them, and then, with every mass set to 25 u, melted the middle of the stack at 5000 K, held it at 3200 K for 4.5 ps, cooled it to 1400 K in 9 ps and then to 100 K, and relaxed it. r²SCAN at 500 eV (PAW, Γ point, dipole correction) then relaxed it for up to 12 steps, towards 0.12 eV/Å. Atoms tagged 0 stayed where the potentials put them, and those tagged 2 moved as one body. The undoped stacks' and crystalline oxides' values were calculated beforehand in the DFT code, with the same PAW files. A threshold shift is the vacuum step of a blank, which is the same stack with a layer of HfO₂, less this stack's.", "check_against_measurements": "This method missed its check: for six elements, differences between mean shifts were 0.32 V off, where 0.25 was allowed and predicting no change gives 0.44. That supports a large change's direction, and not its size. The other quantities are unchecked. No measured shift was compared for Sn. No measured shift was compared for Zr.", "limits": "There is no silicon channel, gate metal or fixed charge, and the layer was put at the interface by hand. The potentials have no explicit long-range electrostatics. PET-MAD's energies favour large dipoles more than r²SCAN's do, so it probably exaggerates differences between layers. The slab's free faces can set its gap. The melt's height is fixed by an assumed volume for each oxide, which the added thickness mostly repeats.", "note": "This is one small glass. Its step scatters from glass to glass by 0.6 to 1.2 V, depending on the layer, so only the mean of many is a prediction. A state's shares are as the DFT code divides it among the atoms, and another division would give other shares.", "zero_of_the_shifts": "The blank only adds HfO₂ to HfO₂, which should shift nothing, yet its vacuum step lies 0.26 ± 0.05 V from that of the stack with no layer, for an unknown cause. So the zero of these shifts is unsure by about that much, and those from the blank were mostly more negative than the measured ones. This layer's mean shift is negative from the blank and positive from the stack with no layer, so the calculation doesn't show which way it moves a threshold.", "threshold_shift_of_all_cells_V": {"mean": -0.15, "standard_error": 0.069, "cells": 124, "mean_from_the_stack_with_no_layer": 0.107}, "r2SCAN": {"vacuum_step_hafnia_less_silica_eV": -1.223, "slab_gap_eV": 4.133, "highest_filled_state_shares": {"O": 0.95, "Si": 0.0, "Hf": 0.02, "Zr": 0.03, "Sn": 0.0}, "lowest_empty_state_shares": {"O": 0.52, "Si": 0.02, "Hf": 0.04, "Zr": 0.15, "Sn": 0.27}, "threshold_shift_V": -0.599, "largest_force_left_eV_per_angstrom": 0.048, "dopants": {"Sn": {"effective_coordination_number": 4.6, "oxygen_bond_angstrom": 2.01, "share_of_its_oxygens_on_Si": 0.22, "share_of_its_oxygens_on_Hf": 0.33}, "Zr": {"effective_coordination_number": 5.57, "oxygen_bond_angstrom": 2.092, "share_of_its_oxygens_on_Si": 0.08, "share_of_its_oxygens_on_Hf": 0.77}}, "Si_O_Si_bridges": 46, "oxygens_on_one_Si": 4, "O_O_bonds": 0}, "structure_from_the_learned_potentials": {"cell_angstrom": [10.5, 10.5, 29.0], "elements": "O O Si O O O O O O Si Si Si Si O O Si O Si O O O Si Si O O Si O O Si O O O O Si O Si Si O O Si O O O O O O O O Si O O O Si O O O O Si Si Si Si O Si Si O O O O O Si O O Hf O O Hf O Hf Hf O O O Hf Hf O O Hf O Hf O Hf O O O Hf O Hf O O O O O Hf O O O O O O O O O O O O O O O O Hf O O Hf Hf O O O Hf O O Hf Hf O O O Hf O O Hf Hf O Hf Hf Hf O O Zr O O Zr O O Zr O O Zr O O O O O O Zr Zr O Sn Sn O", "tags": "110010010100100011101110111010101001111001101001011001010110000100111010212121212121211122222212111112212222111211112111111211222211222212212122111111111111111111111111", "positions_angstrom": [[0.576, 2.828, 12.564], [4.302, 8.57, 9.709], [0.344, 5.976, 6.06], [9.718, 9.804, 5.249], [5.773, 2.406, 13.729], [4.152, 6.838, 7.747], [7.251, 0.693, 5.133], [6.806, 6.053, 11.823], [0.529, 8.757, 7.367], [6.818, 9.904, 11.224], [0.458, 9.596, 8.74], [3.5, 6.407, 6.32], [5.31, 5.521, 11.653], [6.832, 5.11, 6.61], [0.654, 3.058, 7.792], [5.507, 4.121, 6.479], [6.872, 10.253, 9.642], [9.485, 8.644, 11.082], [7.419, 5.273, 8.907], [6.113, 8.684, 7.753], [1.73, 2.527, 10.172], [6.218, 4.119, 9.216], [8.42, 5.997, 11.918], [4.323, 5.068, 5.863], [0.351, 8.848, 11.943], [1.718, 9.53, 11.372], [4.909, 4.672, 12.952], [5.189, 3.599, 7.987], [0.547, 2.128, 9.118], [5.562, 2.706, 5.607], [8.213, 2.346, 12.242], [8.28, 10.356, 7.336], [6.311, 0.668, 12.058], [6.818, 10.139, 8.02], [4.544, 0.043, 5.217], [1.824, 2.174, 11.788], [4.394, 3.234, 13.473], [5.8, 8.747, 11.708], [9.63, 9.219, 9.574], [5.759, 1.071, 5.77], [3.595, 9.379, 7.367], [4.222, 6.689, 11.59], [7.127, 2.987, 9.953], [9.48, 6.137, 6.99], [3.258, 2.609, 12.503], [8.721, 3.647, 7.34], [3.735, 7.748, 5.358], [1.682, 9.265, 9.763], [0.486, 8.895, 5.733], [9.65, 2.349, 9.936], [8.769, 6.446, 13.441], [1.92, 6.02, 6.538], [4.563, 8.34, 8.171], [7.987, 0.844, 14.231], [1.916, 9.595, 5.288], [5.168, 4.677, 10.295], [0.292, 7.362, 5.164], [4.339, 8.246, 11.271], [7.064, 1.608, 13.129], [8.717, 0.44, 5.865], [3.476, 9.358, 5.739], [0.119, 4.393, 5.581], [10.071, 3.192, 6.576], [8.513, 3.085, 10.83], [9.642, 1.796, 5.863], [0.574, 0.648, 8.363], [3.07, 8.913, 11.994], [1.748, 0.573, 11.733], [9.972, 1.166, 16.317], [8.234, 5.179, 7.477], [8.282, 9.472, 11.77], [5.866, 0.78, 7.366], [6.608, 5.841, 22.34], [10.115, 2.993, 19.986], [4.859, 6.955, 22.049], [8.396, 4.108, 19.844], [6.607, 4.468, 23.812], [4.792, 4.081, 19.745], [1.36, 3.178, 23.44], [8.348, 8.009, 18.155], [3.11, 4.469, 23.811], [6.534, 0.322, 19.94], [8.359, 8.428, 23.436], [1.437, 9.206, 19.681], [1.362, 9.683, 21.854], [1.322, 2.73, 18.166], [6.66, 1.789, 18.179], [8.526, 2.854, 17.996], [3.108, 5.841, 22.338], [3.108, 9.718, 23.812], [10.109, 0.595, 22.336], [10.109, 4.471, 23.813], [3.109, 2.028, 23.867], [6.609, 7.278, 23.865], [2.96, 6.553, 18.157], [1.36, 4.432, 21.856], [10.098, 6.765, 18.386], [10.108, 5.579, 20.182], [6.935, 5.928, 15.886], [3.115, 5.502, 20.073], [6.669, 3.069, 19.864], [8.357, 4.433, 21.858], [8.359, 3.177, 23.44], [5.413, 8.196, 18.004], [10.109, 2.03, 23.864], [3.108, 7.277, 23.863], [4.859, 1.706, 22.05], [10.109, 7.281, 23.864], [10.04, 0.304, 20.153], [1.195, 5.434, 18.187], [1.267, 0.067, 18.158], [8.357, 9.682, 21.852], [4.782, 2.429, 18.436], [2.677, 1.433, 16.437], [6.951, 8.758, 15.527], [3.352, 4.43, 17.407], [8.358, 6.957, 22.049], [0.576, 3.771, 15.366], [6.656, 5.55, 20.312], [4.901, 9.368, 19.735], [9.68, 8.987, 15.572], [3.929, 6.752, 16.357], [5.066, 9.372, 16.419], [6.608, 0.592, 22.34], [3.025, 2.967, 20.074], [3.065, 0.173, 20.23], [10.108, 9.721, 23.806], [1.36, 8.428, 23.436], [4.858, 9.679, 21.855], [1.36, 1.709, 22.049], [8.267, 10.392, 15.963], [1.349, 4.154, 19.763], [4.86, 4.43, 21.854], [6.61, 2.028, 23.866], [6.61, 9.719, 23.811], [4.859, 8.425, 23.439], [3.235, 9.442, 15.629], [8.359, 1.709, 22.049], [3.108, 0.592, 22.34], [6.758, 6.83, 18.744], [1.358, 6.958, 22.048], [8.368, 9.437, 19.721], [10.108, 5.843, 22.34], [4.86, 3.177, 23.438], [3.838, 3.687, 14.959], [3.217, 8.129, 19.634], [8.488, 7.344, 15.19], [6.316, 0.528, 16.554], [6.673, 8.26, 20.174], [3.038, 1.448, 18.605], [0.958, 0.719, 14.309], [1.335, 7.894, 17.968], [8.255, 4.341, 16.376], [8.923, 4.58, 11.31], [5.194, 5.547, 18.296], [1.454, 10.295, 15.913], [10.143, 8.266, 19.881], [8.38, 0.247, 18.104], [8.605, 3.374, 14.73], [4.326, 10.382, 18.064], [9.094, 7.096, 10.942], [8.303, 5.428, 18.342], [10.118, 1.51, 18.458], [5.031, 5.066, 16.227], [9.572, 6.175, 16.362], [2.201, 3.349, 16.249], [10.207, 2.292, 14.298], [6.417, 3.516, 16.766]]}, "structure_after_r2SCAN": {"cell_angstrom": [10.5, 10.5, 29.0], "elements": "O O Si O O O O O O Si Si Si Si O O Si O Si O O O Si Si O O Si O O Si O O O O Si O Si Si O O Si O O O O O O O O Si O O O Si O O O O Si Si Si Si O Si Si O O O O O Si O O Hf O O Hf O Hf Hf O O O Hf Hf O O Hf O Hf O Hf O O O Hf O Hf O O O O O Hf O O O O O O O O O O O O O O O O Hf O O Hf Hf O O O Hf O O Hf Hf O O O Hf O O Hf Hf O Hf Hf Hf O O Zr O O Zr O O Zr O O Zr O O O O O O Zr Zr O Sn Sn O", "tags": "110010010100100011101110111010101001111001101001011001010110000100111010212121212121211122222212111112212222111211112111111211222211222212212122111111111111111111111111", "positions_angstrom": [[0.578, 2.646, 12.59], [4.294, 8.512, 9.714], [0.344, 5.976, 6.06], [9.718, 9.804, 5.249], [5.792, 2.294, 13.704], [4.152, 6.838, 7.747], [7.251, 0.693, 5.133], [6.803, 5.943, 11.838], [0.529, 8.757, 7.367], [6.811, 9.807, 11.206], [0.458, 9.596, 8.74], [3.5, 6.407, 6.32], [5.305, 5.415, 11.684], [6.832, 5.11, 6.61], [0.654, 3.058, 7.792], [5.507, 4.121, 6.479], [6.87, 10.22, 9.641], [9.483, 8.559, 11.053], [7.413, 5.249, 8.912], [6.113, 8.684, 7.753], [1.723, 2.504, 10.167], [6.223, 4.083, 9.214], [8.419, 5.892, 11.894], [4.323, 5.068, 5.863], [0.352, 8.751, 11.905], [1.722, 9.431, 11.342], [4.894, 4.548, 12.978], [5.189, 3.599, 7.987], [0.55, 2.118, 9.107], [5.562, 2.706, 5.607], [8.2, 2.21, 12.184], [8.28, 10.356, 7.336], [6.278, 0.549, 12.055], [6.818, 10.139, 8.02], [4.544, 0.043, 5.217], [1.824, 2.073, 11.758], [4.39, 3.079, 13.432], [5.81, 8.633, 11.691], [9.633, 9.175, 9.561], [5.759, 1.071, 5.77], [3.595, 9.379, 7.367], [4.232, 6.595, 11.611], [7.126, 2.921, 9.906], [9.48, 6.137, 6.99], [3.284, 2.48, 12.423], [8.721, 3.647, 7.34], [3.735, 7.748, 5.358], [1.684, 9.201, 9.73], [0.486, 8.895, 5.733], [9.646, 2.277, 9.914], [8.783, 6.266, 13.424], [1.92, 6.02, 6.538], [4.563, 8.34, 8.171], [8.003, 0.642, 14.149], [1.916, 9.595, 5.288], [5.171, 4.579, 10.323], [0.292, 7.362, 5.164], [4.339, 8.149, 11.268], [7.071, 1.48, 13.101], [8.717, 0.44, 5.865], [3.476, 9.358, 5.739], [0.119, 4.393, 5.581], [10.071, 3.192, 6.576], [8.498, 2.993, 10.796], [9.642, 1.796, 5.863], [0.574, 0.648, 8.363], [3.059, 8.804, 11.985], [1.766, 0.478, 11.663], [9.918, 0.855, 16.251], [8.234, 5.179, 7.477], [8.278, 9.382, 11.743], [5.866, 0.78, 7.366], [6.506, 5.39, 22.262], [10.014, 2.574, 19.913], [4.757, 6.504, 21.971], [8.299, 3.706, 19.769], [6.504, 4.017, 23.734], [4.687, 3.703, 19.658], [1.258, 2.727, 23.362], [8.272, 7.635, 18.068], [3.008, 4.018, 23.733], [6.45, -0.083, 19.864], [8.257, 7.977, 23.358], [1.338, 8.815, 19.592], [1.26, 9.232, 21.775], [1.233, 2.352, 18.091], [6.555, 1.431, 18.11], [8.43, 2.485, 17.912], [3.006, 5.39, 22.259], [3.006, 9.267, 23.734], [10.007, 0.144, 22.258], [10.007, 4.02, 23.734], [3.007, 1.577, 23.788], [6.507, 6.827, 23.787], [2.859, 6.168, 18.1], [1.258, 3.981, 21.778], [10.02, 6.372, 18.336], [10.016, 5.155, 20.114], [6.845, 5.652, 15.899], [3.001, 5.094, 20.018], [6.572, 2.673, 19.791], [8.255, 3.982, 21.779], [8.257, 2.726, 23.361], [5.397, 7.883, 17.884], [10.007, 1.578, 23.786], [3.006, 6.826, 23.784], [4.757, 1.255, 21.971], [10.007, 6.83, 23.786], [9.956, -0.118, 20.065], [1.099, 5.035, 18.116], [1.182, -0.317, 18.064], [8.255, 9.231, 21.774], [4.686, 2.063, 18.364], [2.618, 1.092, 16.366], [6.906, 8.486, 15.441], [3.297, 4.05, 17.386], [8.256, 6.506, 21.97], [0.523, 3.441, 15.348], [6.555, 5.138, 20.222], [4.827, 8.975, 19.64], [9.625, 8.692, 15.556], [3.785, 6.397, 16.308], [5.009, 9.075, 16.325], [6.506, 0.141, 22.261], [2.929, 2.562, 20.005], [2.962, -0.241, 20.14], [10.006, 9.27, 23.727], [1.258, 7.977, 23.358], [4.756, 9.228, 21.777], [1.258, 1.258, 21.971], [8.206, 10.117, 15.876], [1.25, 3.747, 19.692], [4.758, 3.979, 21.776], [6.508, 1.577, 23.787], [6.507, 9.268, 23.733], [4.757, 7.974, 23.36], [3.17, 9.12, 15.553], [8.256, 1.258, 21.97], [3.006, 0.141, 22.262], [6.673, 6.456, 18.658], [1.256, 6.507, 21.969], [8.281, 9.042, 19.63], [10.006, 5.392, 22.262], [4.758, 2.726, 23.36], [3.766, 3.422, 14.912], [3.15, 7.742, 19.524], [8.432, 7.056, 15.203], [6.251, 0.252, 16.424], [6.584, 7.853, 20.1], [2.954, 1.063, 18.536], [0.856, 0.39, 14.22], [1.231, 7.51, 17.915], [8.161, 4.027, 16.349], [8.917, 4.478, 11.283], [5.055, 5.251, 18.258], [1.384, 9.958, 15.818], [10.046, 7.859, 19.822], [8.29, -0.124, 18.015], [8.554, 3.108, 14.691], [4.288, 10.048, 17.984], [9.082, 7.01, 10.929], [8.221, 5.061, 18.297], [10.027, 1.128, 18.382], [4.945, 4.769, 16.177], [9.496, 5.812, 16.322], [2.142, 3.003, 16.212], [10.148, 2.0, 14.257], [6.313, 3.23, 16.75]]}, "run_times": ["melt and quench of 2 cells with the learned potential PET-MAD, 64 runs (168 atoms): 4,384 to 7,392 s each on 4 vCPUs (AMD EPYC).", "r²SCAN relaxation, 128 runs (168 atoms): 112 to 1,447 s each on 16 vCPUs (AMD EPYC, Intel Xeon).", "HSE06 single point, 4 runs (168 atoms): 461 to 690 s each on 16 vCPUs (AMD EPYC, Intel Xeon)."]}